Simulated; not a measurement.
{"property": "charge levels of a point defect", "host": "In₀.₅Ga₀.₅As, with In and Ga in alternate (001) planes (the real alloy is mostly random)", "formula": "InGaAs2", "space_group": "P-4m2", "defect": "Te on a site of As", "symbol": "Te_As", "method": "The defects' values and the gaps are calculated by DFT, and not measured. The main ones are the hybrid HSE06's, with r²SCAN's beside them where those were obtained. The program is the DFT code, a plane-wave PAW code, at 420 eV, with one mean-value k-point in each supercell. In every functional the cell is held at r²SCAN's lattice, and the host's sites and the distances between them are r²SCAN's. At each charge r²SCAN relaxed many starts in the small cell (sites, bonds made or broken, spins and random moves), and the best of those in the main cell. HSE06 then relaxed the best few at the charges that might be stable, with further starts where a carrier might settle on one atom. In the main cell the lowest states' energies add r²SCAN's change from that k-point to a 2×2×2 mesh. Charged cells have Kumagai and Oba's correction (Phys. Rev. B 89, 195205), by our own code, with the static permittivity. Band edges are the perfect crystal's in the same functional, a hybrid's from a coarse mesh plus r²SCAN's change to a fine one, and they aren't shifted to the measured gap. As a check of the size, r²SCAN's lowest structures were relaxed again in the large cell. There is no spin–orbit coupling, dispersion term or vibrational energy. Each run's spin is collinear and fixed. Open shells with no net spin were tried only on dangling bonds in a covalent crystal, or where some moments had turned over by themselves. Holes on separate anions were mostly tried only with parallel spins, so their net spin is undecided.", "known_error": "Against 60 measured levels of pairs, most of them in Si and none a deep one in an oxide, this method's HSE06 missed by 0.09 eV on average and by at most 0.42, so close levels or spins may be in the wrong order, and 14 of the 60 came out metastable or at or beyond a band's edge. Against 18 measured binding energies HSE06 missed by 0.21 eV on average and by at most 0.74, nearly always binding too strongly. Other functionals' values weren't checked against measurements. Levels in wide-gap oxides and nitrides are probably less sure, since they move with the share of exact exchange. The large cell moved about 95% of r²SCAN's levels and bindings by 0.09 eV or less, though it tends to move a layered host's further. Searching 61 defects again, with three times the random moves, found a lower state in HSE06 for 5 of them, by 0.2 to 0.5 eV, and at 7 of 183 stable charges.", "definitions": "Each charge has the lowest sites, shape and spin that were found for it, so a level may join states on unlike sites. Levels are thermodynamic. Stable charges, structures and unlabelled values are HSE06's. A level at or just beyond an edge is of a localised state, and may lie inside the real gap, above all where HSE06's is too narrow. Another functional's values are for the same charges, from its own valence band, and may lie outside its own gap. They're left out where no such state was obtained in it, or its lowest isn't counted. A state isn't counted if a carrier has over 30% of its weight spread on the far half of the atoms, so shallow, hydrogen-like levels are missing, and such a donor or acceptor shows as charged across the gap. Nor is one in which the host breaks down at an extreme charge, by joining its anions with more holes than the parts bring or by further atoms leaving their sites, though most that have a milder charge's shape do count, as do most pairs with v_O at +2. Such states weren't searched in full. A state's energy is its cell's less the perfect cell's, with its electrons exchanged at the valence band's top and no reservoir for its atoms. Its nearest atoms are in Å from its middle. An atom's moment is the spin in its share of the cell, which can be a neighbour's dangling bond's. A small v is a vacancy.", "notes_with_values_in_HSE06_unless_they_name_another_method": [], "band_gap_eV": {"HSE06": 0.63, "r2SCAN": 0.29}, "stable_charges_in_HSE06": [1], "charge_transition_levels": [], "states": [{"method": "HSE06, with r²SCAN's change to the finer mesh in its energy", "charge": 1, "stable_for_fermi_levels_eV": [0.0, 0.63], "net_spin_μB": 0, "structure": "One Te lies on a 4-fold site of As, with 2 Ga at 2.73 Å and 2 In at 2.84 to 2.85 Å.", "energy_eV": {"HSE06": -2127.564}, "of_which_Kumagai_Oba_correction_eV": 0.107, "nearest_atoms": ["Te 0.00 0.00 0.00", "Ga 2.28 0.00 1.51", "Ga -2.28 0.00 1.51", "In 0.00 -2.26 -1.72", "In 0.00 2.26 -1.73"]}], "search": {"charges_tried": [-1, 0, 1, 2, 3], "r2SCAN_relaxations_in_the_small_cell": 231, "r2SCAN_relaxations_in_the_main_cell": 8, "HSE06_relaxations": 1}, "host_crystal": {"lattice": "relaxed in r²SCAN", "primitive_cell_Å": ["4.1527 0.0000 0.0000", "0.0000 4.1527 0.0000", "0.0000 0.0000 5.9236"], "atoms_Å": ["In 0.0000 0.0000 0.0000", "Ga 2.0764 2.0764 2.9618", "As 0.0000 2.0764 1.5987", "As 2.0764 0.0000 4.3249"], "static_permittivity_in_r2SCAN_xx_yy_zz": [13.7, 13.7, 13.3], "supercells": {"small": {"atoms": 64, "nearest_image_Å": 11.7}, "main": {"atoms": 216, "nearest_image_Å": 17.6, "matrix": [[3, -3, 0], [3, 3, 0], [0, 0, 3]], "k_point": [0.23, -0.23, -0.25]}, "large": {"atoms": 408, "nearest_image_Å": 24.2}}}, "run_times": ["search of many r²SCAN relaxations, four at a time, in the small cell, 5 runs (64 atoms): 599 to 2,707 s each on 16 vCPUs (AMD EPYC).", "r²SCAN relaxation, in the main cell, 9 runs: 7 to 18 s each on one H100.", "HSE06 band edges, in the primitive cell (4 atoms): 13 s on 32 vCPUs (AMD EPYC).", "r²SCAN band edges, in the primitive cell, 2 runs (4 atoms): 5 to 14 s each on 32 vCPUs (AMD EPYC).", "HSE06 relaxation, in the main cell, 2 runs: 20 s each on one H100.", "r²SCAN single point, in the main cell on 2×2×2 k-points, 4 runs: 12 to 13 s each on one H100.", "r²SCAN single point, in the main cell: 6 s on one H100.", "r²SCAN relaxation, in the large cell, 2 runs: 15 to 18 s each on one H100."]}